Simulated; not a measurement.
{"formula": "KCr3(SO4)2(OH)6", "space_group": "R-3m", "property": "band gap", "method": {"name": "HSE06, without phonons or spin–orbit coupling", "program": "dft", "known_error": "In our tests on 44 magnetic insulators of 3d metals, HSE06 missed the measured gap, mostly an edge of absorption, by 0.7 eV on average, and was usually too wide."}, "notes": ["The least direct gap is taken within one spin.", "Excitations within a partly filled d shell can absorb light far below this gap.", "Coordinates of k are in the reciprocal axes of the conventional cell.", "The remaining notes are on the crystal's structure and ground state.", "r²SCAN+U can choose the wrong magnetic order, or give one to a crystal that really has none."], "caution": "The crystal's structure or ground state is in some doubt; see the notes after the results.", "values": {"band_gap_eV": 4.45, "gap_type": "indirect", "valence_top_at": "zone-boundary point k = (0, 0.5, 1)", "conduction_bottom_at": "zone-boundary point k = (0, 0, 1.5)", "least_direct_gap_eV": 4.5, "least_direct_gap_at": "zone-boundary point k = (0, 0, 1.5)", "sizes_of_the_largest_moments_within_atomic_spheres_μB": {"Cr": 2.46}}, "measured": ["Measured: ordered moment 1.1 μB (jarosite, for Cr)."], "structure": {"cell": {"a": 7.244, "c": 17.184}, "sites": [["K", "3a", 0, 0, 0], ["Cr", "9d", 0.5, 0, 0.5], ["H", "18h", 0.1358, 0.8642, 0.5557], ["S", "6c", 0, 0, 0.3055], ["O", "6c", 0, 0, 0.3904], ["O", "18h", 0.1119, 0.8881, 0.7232], ["O", "18h", 0.1277, 0.8723, 0.1354]], "relaxed_in": "r²SCAN+U (U = 1 eV on Cr)", "starting_structure": "a calculated one from the Materials Project"}, "ground_state": {"method": "r²SCAN+U", "program": "dft", "energy_above_hull_meV_per_atom": 0, "band_gap_eV": 2.8, "magnetic_order": "ferrimagnetic", "kind_of_order_is_decided_in_this_method": false}, "notes_on_the_results": {"notes": ["Both edges belong to the majority spin.", "The remaining notes are on the crystal's structure and ground state.", "The magnetic order is undecided, since the lowest states are too close to rank with confidence.", "The gap depends on the order: in r²SCAN+U and on the same k-points, another state, with opposed spins and no net moment, has a gap that is 0.29 eV wider."]}, "run_times": {"this_property": ["HSE06 single point with band energies (26 atoms, 3×3×3 k-mesh, bands at 5 k-points, spin-polarised): 45 s on 16 vCPUs (AMD EPYC)."]}}